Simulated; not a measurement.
{"formula": "BaZnF4", "space_group": "Cmc2_1", "property": "the elastic constants, and the bulk, shear and Young's moduli", "method": {"name": "small strains, starting from the crystal as relaxed in revTPSS", "program": "VASP 6.6.1", "run_in": "revTPSS", "as_run": ["VASP strained the relaxed crystal, in revTPSS."], "by_quantity": ["bulk modulus: revTPSS, Hill's mean"], "in_general": "The cell is strained slightly along each independent direction, its atoms are relaxed, and the elastic constants are read from the stresses, in the ground state's own method and magnetic order. The moduli are Hill's means for a dense polycrystal at 0 K. They say how a perfect crystal gives at first, and nothing of when it yields or breaks. Our DFT code, VASP or ABINIT gives the forces and stresses, and our own scripts fit the constants to them. Outside our DFT code they also relax the atoms, and they correct VASP's stress for its cutoff."}, "notes": ["VASP strained the relaxed crystal, in revTPSS."], "values": {"bulk_modulus_in_GPa": 57, "shear_modulus_in_GPa": 25, "Young's_modulus_in_GPa": 64}, "structure": {"cell": {"a": 4.202, "b": 14.707, "c": 5.888}, "sites": [["Ba", "4a", 0, 0.1485, 0], ["Zn", "4a", 0, 0.4138, 0.0445], ["F", "4a", 0, 0.0772, 0.5629], ["F", "4a", 0, 0.3011, 0.2407], ["F", "4a", 0, 0.3344, 0.771], ["F", "4a", 0, 0.469, 0.3743]], "relaxed_in": "revTPSS", "starting_structure": "a measured one from the Crystallography Open Database"}, "notes_on_the_results": {"notes": ["Elastic constants in GPa (atoms relaxed under strains of about 1%, x along a and y in the plane of a and b): C₁₁ = 133, C₁₂ = 41.4, C₁₃ = 62.5, C₂₂ = 68.4, C₂₃ = 34.3, C₃₃ = 74.9, C₄₄ = 17.8, C₅₅ = 39.8, C₆₆ = 27.2.", "A polycrystal, by Hill's mean: bulk modulus 57.1 GPa, shear modulus 24.5 GPa, Young's modulus 64.3 GPa, Poisson's ratio 0.31."]}, "run_times": {"this_calculation": ["The learned potential PET-OMat, finite-difference Hessian to precondition DFT's relaxation, 7 runs (12 atoms): 10 to 14 s each on 4 vCPUs (AMD EPYC), summing to 93 s.", "VASP, revTPSS relaxation in a fixed cell for the elastic constants, 7 runs (12 atoms, 135 k-points): from 5.2 min (2 steps) to 12 min (6 steps) on 16 vCPUs (AMD EPYC), summing to 48 min.", "Together these used 13 vCPU-hours."]}}